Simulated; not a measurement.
{"formula": "CaSiO3", "space_group": "P-1", "property": "point defect", "of": {"defect": "F on O's site", "site": ["O", "2i", 0.2358, 0.6328, 0.5199]}, "method": {"name": "r²SCAN supercell at one k-point, searched from several starting structures in PBEsol, corrected for its size, and set against HSE06's band edges", "program": "VASP 6.6.1, with our DFT code for the band edges and the permittivity, and pydefect 0.10.1 for the correction", "known_error": "Twenty donors' levels were 0.15 eV from measured ones on average, but the seven deeper than 0.1 eV were 0.4 off and the worst 1.4; formation energies were 0.5 eV off for Schottky and Frenkel pairs, nearly all in halides, and a like calculation of neutral oxygen vacancies was 0.8 eV off."}, "notes": ["The remaining notes are on the crystal's structure and ground state.", "The gap in r²SCAN is typically 20 to 30% too narrow, by our tests."], "caution": "Some of these results are doubtful; see the notes after them.", "structure": {"cell": {"a": 7.075, "b": 7.32, "c": 7.925, "alpha": 103.42, "beta": 95.33, "gamma": 90.05}, "sites": [["Ca", "2i", 0.0289, 0.2509, 0.0054], ["Ca", "2i", 0.2602, 0.9235, 0.6996], ["Ca", "2i", 0.2633, 0.4293, 0.7039], ["Si", "2i", 0.2302, 0.5462, 0.3152], ["Si", "2i", 0.2308, 0.1119, 0.3149], ["Si", "2i", 0.4434, 0.7763, 0.103], ["O", "2i", 0.0346, 0.5634, 0.1983], ["O", "2i", 0.0357, 0.036, 0.1963], ["O", "2i", 0.2348, 0.1266, 0.5183], ["O", "2i", 0.2358, 0.6328, 0.5199], ["O", "2i", 0.2724, 0.3208, 0.2801], ["O", "2i", 0.2998, 0.731, 0.9288], ["O", "2i", 0.3298, 0.2267, 0.9021], ["O", "2i", 0.4063, 0.6293, 0.2296], ["O", "2i", 0.4075, 0.9877, 0.2273]], "relaxed_in": "r²SCAN", "starting_structure": "a measured one from the Crystallography Open Database"}, "values": {"host_band_gap_eV": 6.66, "stable_charges": [1, -1], "transition_levels": [{"charges": "+1/-1", "above_valence_band_eV": 4.85, "below_conduction_band_eV": 1.81}], "formation_energy_with_fermi_level_at_valence_band_top_eV": {"+1": -2.88, "0": 2.52, "-1": 6.83}, "formation_energy_with_fermi_level_in_mid_gap_eV": 0.45, "growth_for_these_energies": {"favours_the_defect": "most", "chemical_potentials_from_elements_at_0_K_eV": {"F": -4.97, "O": -4.53}, "in_equilibrium_with": ["elemental Si", "solid SiO₂ from the Materials Project", "solid CaF₂ from the Materials Project"]}}, "ground_state": {"method": "r²SCAN", "program": "our DFT code", "energy_above_hull_meV_per_atom": 0, "magnetic_order": "none"}, "notes_on_the_results": {"notes": ["Charges from +1 to −1 were calculated, in a supercell of 60 atoms whose images lie 9.5 Å apart. There, at one mean-value k-point, away from Γ, VASP relaxed 13 defect structures with PBEsol, and then, with r²SCAN, the best at each charge that the defect held. A relaxation stops, often at its first step in the second functional, once it is predicted to gain under 4 meV more in the first or 8 meV in the second, and that gain is counted. One that runs out of steps may have up to 50 meV left. The size correction (after Kumagai and Oba) uses a static permittivity of 6.8 to 7.3 by axis. Of three sites it is on the one that is lowest at a charge of +1, by 0.11 and 0.89 eV in PBEsol. Its other charges were started only there, and on another site its levels may differ. Of the nine sites that O has, only three were calculated.", "Aligned by the mean electrostatic potential, HSE06's valence-band top lies 0.80 eV below r²SCAN's, and its conduction-band bottom 0.30 eV above r²SCAN's, whose gap is 5.56 eV with the supercell's settings. Unless it is said below, a deep level stays put while those edges move, so its depth changes by that edge's shift.", "The level (+1/−1) takes more than one electron at once (negative U), and there the charge 0 lies 0.55 eV higher.", "At a charge of +1, it has 1 Si at 1.67 Å and 2 Ca at 2.37 to 2.52 Å, where O had 1 Si at 1.60 Å and 2 Ca at 2.27 to 2.31 Å. At a charge of −1, it has 2 Ca at 2.26 to 2.29 Å, 3 O at 2.63 to 2.73 Å and 2 Si at 2.69 to 2.75 Å, where O had 1 Si at 1.60 Å and 2 Ca at 2.27 to 2.31 Å, and lies 1.5 Å off the site.", "F₂ and O₂ are taken as no richer than at 1000 K and 1 bar, and all else is at 0 K. With the Fermi level less than 2.88 eV above the valence-band top its energy is below zero, so it would form until it had pushed the Fermi level back.", "Only the nearest neighbours are listed, so longer bonds may be left out. HSE06 often makes so wide a gap too narrow, by a few tenths of an eV or, in the widest, by over 2 eV, so levels may lie further from one edge or both than is given, and one just inside the true gap may be missed. The edges' error also passes into the formation energies of charged states, and of those with a shallow or localised carrier."]}, "run_times": {"this_property": ["Our DFT code, r²SCAN single point (30 atoms, 24 k-points): 17 s on 4 vCPUs (AMD EPYC).", "Our DFT code, HSE06 single point with band energies (30 atoms, 18 k-points, bands at 1 k-point): 2.3 min on 16 vCPUs (AMD EPYC).", "Our DFT code, r²SCAN single point with band energies (30 atoms, 48 k-points, bands at 4 k-points): 10 s on 16 vCPUs (AMD EPYC).", "Our DFT code, r²SCAN DFPT Γ-point phonons, permittivity and Born charges with their ground state (30 atoms, 24 k-points, further k-points of its own for the field's response): 79 s on 16 vCPUs (Intel Xeon).", "pydefect, finite-size charge corrections, 12 runs: 2 to 4 s each on 4 vCPUs (AMD EPYC), summing to 37 s.", "Its runs, timed or not, include those on the perfect crystal, and any on an element, but not those behind its hull of competing phases."]}}